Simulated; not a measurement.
{"step": "Hf(NH2)CpCl* → Hf(NH2)Cl* + (Cp)*", "abbreviations": {"Cp": "cyclopentadienyl, C5H5"}, "face": "HfN(100)", "about": "Part of a network of reactions for the thermal atomic layer deposition of HfN on itself. The slab was cut from the crystal at rev-vdW-DF2's lattice (a = 4.529 Å), and is 6.9 Å thick, with its lowest 50% of atoms held and Hf and N outermost. In rev-vdW-DF2 it had the lowest surface energy of 6 endings with the film's own formula, of 6 low-index faces that aren't polar, each in its smallest cell. In rev-vdW-DF2's tests of this slab with Cl, CO and an adatom, a finer k-mesh than the energies' moved an energy of adsorption by up to 0.02 eV (1.1%), a wider cell (where the site was the same) by 0.01 eV (0.6%), and more held layers by 0.07 eV (3.0%), where the percentages are of those energies' mean size. Its low work function can bring the program's warning of density in the vacuum, but 7.5 Å more vacuum moved the energies of NH₃, NH₂ and Br by at most 0.001 eV (0.1% of their binding). Vibrations are taken on a rigid slab, so by the reduced mass the stretch of a bond to one of its N, other than H's, can be a quarter or more too low.", "method": "Plane-wave PAW DFT in our DFT code. rev-vdW-DF2 made the structures and vibrations, from starts that learned potentials proposed, and r²SCAN+rVV10, optB88-vdW and RPBE are single points on those structures. optB88-vdW is close kin to rev-vdW-DF2, so their agreement shows little, and RPBE has no dispersion, so it binds large fragments too weakly. A star marks what is adsorbed. Each fragment is alone in its cell on a clean face, where a film that grows is crowded and rough. Energies are electronic, with no zero-point energy unless they say so. The slab is Hf40N40, with its lowest 40 atoms held, in a cell of 1.03 nm² by 25 Å, with a dipole correction. Its k-mesh is 2×2 shifted for structures and 3×3 for energies, which are extrapolated from a Gaussian smearing of 0.2 eV. Each energy had a search for lower electronic states. rev-vdW-DF2's also tested for a magnet, and the other methods have spin only where it found one. Wavenumbers are with the slab held still, so by the reduced mass the stretch of a bond to one of its atoms is too low, by up to about half where that atom is much the lighter. Reactants and products are each at their lowest found, and apart, from runs that aren't among those timed here. Atoms count as bonded within 1.22 times the sum of their covalent radii plus 0.1 Å, and hollows of different stacking aren't told apart.", "search": "The learned potential PET-MAD began 32 scans, and refined the lowest. Another learned potential climbed from 32 copies of the lowest tops. DFT tried 3 of the lowest paths, and a lower one may exist. Moves between sites and conformers are taken to be faster than the step. One calculator jumped between all these structures, which is the likely cause of any warning on its trajectory's energy.", "known_errors": ["Against 15 barriers of small molecules on Ru, Rh, Ir and NiAl, derived from measurements (three are those of functionals that match molecular beams, one of them RPBE), the mean absolute error was 0.41 eV (46% of the mean size) in rev-vdW-DF2, 0.50 (55%) in r²SCAN+rVV10, 0.35 (39%) in optB88-vdW and 0.16 (18%) in RPBE. On average rev-vdW-DF2 put the 7 from the gas 0.56 eV (77%) too low, the 5 splittings on the surface 0.29 eV (31%) too low and the 3 recombinations 0.28 eV (22%) too high. In rev-vdW-DF2, 29 differences between them of over 0.2 eV (0.87 on average) were 58% off, and 86% had the right sign. So rev-vdW-DF2 missed our pass mark (0.2 eV and 25%, with differences under 50% off and 85% right in sign). RPBE met it. Trends between faces are barely tested. No measured case had a halogen, a precursor or a large ligand, or was on Mo or a silicide.", "In all 26 whole reactions that were checked against tabulated enthalpies (of metal halides, carbonyls and RuO₄), all four methods put the way from the gaseous precursor to the film too far uphill, by a mean 1.6 to 1.9 eV a molecule (47% to 57% of the mean size). Their spread doesn't show this error, and how it's shared among the steps is unknown.", "A random 162 steps were searched again on PET-MAD alone, about three times as hard and from another seed. In rev-vdW-DF2 its top was over 0.1 eV lower (about 14% of a typical barrier) in 24, and that much higher in 11. Only 10 of the lower ones were converged saddles that lead to the products, and those were at most 0.5 eV lower.", "As a test of the program alone, VASP made r²SCAN+rVV10 single points on the same structures for 1099 steps of smaller fragments without spin. Its barriers differed from our DFT code's by a mean 0.004 eV (0.6% of their mean size), and by at most 0.03."], "outcome": "The top is a saddle that was converged on DFT's forces, with a negative curvature along its mode. DFT relaxations from its two sides gave the structures before and after it. Those could stop at 0.05 eV/Å, so either may be a shelf and no true minimum.", "reaction_energy_eV": {"rev-vdW-DF2": 0.4, "r²SCAN+rVV10": 0.34, "optB88-vdW": 0.31, "RPBE": 0.59, "range": "0.28 eV, 68% of their mean size (0.09 eV without RPBE)", "signs": "agree"}, "in_rev-vdW-DF2": {"apart": {"Hf(NH2)CpCl*": "Hf to 4 Hf and 1 N; Cl to 1 Hf; N to 1 Hf", "Hf(NH2)Cl*": "Hf to 4 Hf and 1 N; Cl to 1 Hf; N to 1 Hf", "(Cp)*": "C to 1 Hf (×2)"}, "along_the_path": {"before": {"eV_against_the_top_on_the_structures_mesh": -0.28, "parting_Hf1–C4_Å": 2.47, "bonded": "Hf to 4 Hf and 1 N; Cl to 1 Hf; N to 1 Hf"}, "top": {"eV_against_the_top_on_the_structures_mesh": 0.0, "parting_Hf1–C4_Å": 2.65, "bonded": "Hf to 4 Hf and 1 N; C to 1 Hf; Cl to 1 Hf; N to 1 Hf"}, "after": {"eV_against_the_top_on_the_structures_mesh": -0.96, "parting_Hf1–C4_Å": 4.09, "bonded": "Hf to 4 Hf and 1 N; C to 1 Hf; Cl to 1 Hf; N to 1 Hf"}}, "at_the_top": {"bonds_to_the_slab_Å": {"Hf1–N(s)": [2.07], "Hf1–Hf(s)": [2.97, 3.09, 3.2, 3.36], "C8–Hf(s)": [2.74], "Cl12–Hf(s)": [2.68], "N13–Hf(s)": [2.29]}, "own_bonds_Å": {"Hf1–C4": 2.65, "C2–C4": 1.45, "C4–C6": 1.42, "C6–C8": 1.42, "C2–C10": 1.39, "C8–C10": 1.44, "Hf1–Cl12": 2.49, "Hf1–N13": 2.17}, "bader_charge_e": -0.68, "bader_charges_e": {"Hf1": 1.4, "C2": -0.09, "C4": -0.24, "C6": -0.05, "C8": -0.23, "C10": -0.06, "Cl12": -0.73, "N13": -1.33}, "work_function_eV": {"clean": 2.87, "with_it": 3.49}, "d_band_centre_of_the_bonded_atoms_when_clean_eV": 1.44, "largest_move_of_a_slab_atom_Å": 0.12, "wavenumbers_cm-1": "46i 53 56 82 88 107 122 141 158 166 180 213 272 348 467 507 581 588 615 628 651 669 710 781 816 836 842 975 984 1031 1045 1102 1224 1328 1340 1395 1431 1464 2986 3022 3065 3088 3120 3359 3441", "structure_Å": "Hf1 0.00 0.00 2.06; C2 2.85 -1.21 3.41; H3 3.22 -0.22 3.70; C4 1.48 -1.65 3.51; H5 0.75 -1.22 4.21; C6 1.46 -3.01 3.10; H7 0.61 -3.69 3.15; C8 2.75 -3.38 2.67; H9 3.09 -4.43 2.59; C10 3.61 -2.26 2.92; H11 4.69 -2.23 2.75; Cl12 0.99 2.21 2.63; N13 -1.35 -1.70 2.24; H14 -1.08 -2.52 2.78; H15 -2.31 -1.44 2.50; Hf(s) 0.83 2.27 -0.04; Hf(s) 1.89 -0.84 -0.08; Hf(s) -2.30 1.26 -0.04; Hf(s) -1.26 -1.88 -0.04; N(s) -0.22 0.20 0.01; Hf(s) 2.81 -3.84 -0.03"}}, "run_times": ["a search for a fragment's poses with the learned potential PET-MAD (95 atoms): 934 s on 16 vCPUs (Intel Xeon).", "a search for a step's saddles with the learned potential PET-MAD (95 atoms): 1,466 s on 16 vCPUs (Intel Xeon).", "rev-vdW-DF2 search for a saddle and its ends in our DFT code, with the learned potential PET-MAD choosing the steps, 2 runs (95 atoms): 744 to 3,874 s each on 16 vCPUs (AMD EPYC).", "rev-vdW-DF2 relaxation of a slab in our DFT code (80 atoms): 41 s on 16 vCPUs (AMD EPYC).", "rev-vdW-DF2 single point on a slab in our DFT code, with a search for lower electronic states, 3 runs (80 to 95 atoms): 50 to 1,354 s each on 16 vCPUs (AMD EPYC, Intel Xeon).", "r²SCAN+rVV10 single point on a slab in our DFT code, with a search for lower electronic states, 2 runs (80 to 95 atoms): 185 to 228 s each on 16 vCPUs (AMD EPYC).", "optB88-vdW single point on a slab in our DFT code, with a search for lower electronic states, 2 runs (80 to 95 atoms): 68 to 73 s each on 16 vCPUs (AMD EPYC).", "RPBE single point on a slab in our DFT code, with a search for lower electronic states, 2 runs (80 to 95 atoms): 60 to 64 s each on 16 vCPUs (AMD EPYC).", "searches for saddles and their ends with a learned potential, and not DFT (95 atoms): 17 s on one shared H100.", "rev-vdW-DF2 force constants of an adsorbate by finite differences in our DFT code, 3 runs (95 atoms): 1,159 to 1,442 s each on 16 vCPUs (Intel Xeon)."]}